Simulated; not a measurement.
{"formula": "ZrFeIrAl", "space_group": "F-43m", "property": "large polarons", "method": {"name": "r²SCAN, by Fröhlich's model and Feynman's solution of it, from the band masses, the Born charges and the vibrations at Γ", "program": "dft", "known_error": "In our tests on six simple semiconductors and halides, the electrons' coupling lay within 20% of the value that follows from measurements in five (listed by Devreese, arXiv:cond-mat/0004497) and was half of it in CuCl (whose measured phonon we took from memory), and holes, edges of d or f bands and compounds of Pb, Bi or Po weren't tested."}, "notes": ["Spin–orbit coupling is left out. Where an edge is made of the levels of Ir, other than s levels, it can change that carrier's mass severalfold, and the other values change with the mass.", "Masses are in electron masses, at the polar phonons' energy from each band edge, and α is the Fröhlich coupling. The model leaves out short-range forces, which can trap a carrier whatever its α.", "The remaining notes are on the crystal's structure and ground state.", "r²SCAN puts the magnetic metals Cr, Fe and Co too low in energy beside many of their compounds, so one that has been made can seem unstable, most of all where that element is among its competing phases.", "In an intermetallic compound, boride, carbide or silicide of a transition metal, the gap in r²SCAN can be too wide as well as too narrow."], "caution": "Some of these results are doubtful; see the notes after them.", "values": {"electron_frohlich_coupling": 0.144, "electron_polaron_binding_meV": 5.2, "electron_polaron_mass_m_e": 0.53, "hole_frohlich_coupling": 0.118, "hole_polaron_binding_meV": 4.2, "hole_polaron_mass_m_e": 0.39, "mean_longitudinal_polar_phonon_meV": 36}, "structure": {"cell": {"a": 6.183}, "sites": [["Zr", "4a", 0, 0, 0], ["Fe", "4c", 0.25, 0.25, 0.25], ["Ir", "4d", 0.75, 0.75, 0.75], ["Al", "4b", 0.5, 0.5, 0.5]], "relaxed_in": "r²SCAN", "starting_structure": "a calculated one from the Open Quantum Materials Database"}, "ground_state": {"method": "r²SCAN", "program": "dft", "energy_above_hull_meV_per_atom": 122, "magnetic_order": "none"}, "notes_on_the_results": {"notes": ["ε∞ is 30.89 and ε₀ is 44.3, and 1/ε∞ − 1/ε₀, as a mean over directions, is 0.00980. The longitudinal polar modes that screen most lie at about 36 meV.", "Electrons, at X: the conductivity mass is 0.51, and α uses ⟨√m⟩² = 0.57. Summed over the polar modes, α is 0.14, and with a mean phonon of 36 meV the length √(ħ/2mω) is 13.7 Å. The polaron is bound by 5.2 meV, and its mass is 0.53. With the band's anisotropy, the coupling adds to the polaron's mass, to first order, as α = 0.21 would in a round band. By direction and band, the masses run from about 0.22 to 50 or more, so one mass stands for them only roughly. Many carriers would lie further from the edge than the band was followed, so the conductivity mass and the polaron's mass are rough. At Γ the conduction bands are within 0.05 eV of this edge, which a parabola with that conductivity mass wouldn't be, so the electrons' values are rough.", "Holes, at Γ: the conductivity mass is 0.39, and α uses ⟨√m⟩² = 0.38, over 3 bands. Summed over the polar modes, α is 0.12, and with a mean phonon of 36 meV the length √(ħ/2mω) is 16.8 Å. The polaron is bound by 4.2 meV, and its mass is 0.39. By direction and band, the masses run from about 0.15 to 0.69 or more, so one mass stands for them only roughly. Another valley at X, 0.06 eV further from the gap, is left out.", "Each band within 0.12 eV of an edge is calculated out to 0.4 Å⁻¹ from it, and interpolated smoothly between the calculated directions. The conductivity mass is from the carriers' mean squared speed in those bands, by Boltzmann's weights. Their kT is set to two fifths of the phonons' energy, so that a parabolic band's current would be carried at that energy.", "For the coupling and the range of masses, a band is taken as a parabola in each direction, which understates α and the polaron's mass where it flattens further out. Where it doesn't reach the phonons' energy, the parabola is fitted where it comes nearest to that, and is rough. In the coupling, a split-off band counts by its Boltzmann factor at 300 K, or is left out if it's over 0.04 eV away and flat in some direction. A polaron's mass is the conductivity mass times the factor that Feynman's whole solution gives for the ellipsoid that best fits its band.", "With so narrow a calculated gap, ε∞ and a light band's mass can be far off, and the polarons' values with them."]}, "run_times": {"this_property": ["r²SCAN DFPT Γ-point phonons, permittivity and Born charges with their ground state (4 atoms, 9×9×9 k-mesh, 12×12×12 k-mesh for the density and further k-points of its own for the field's response): 72 s on 4 vCPUs (Intel Xeon).", "r²SCAN single point with band energies, 4 runs (4 atoms, 7×7×7 k-mesh): from 5 s (bands at 3 k-points) to 9 s (bands at 56 k-points) on 4 vCPUs (Intel Xeon), summing to 27 s.", "r²SCAN single point with band energies (4 atoms, 7×7×7 k-mesh, bands at 169 k-points): 13 s on 4 vCPUs (Intel Xeon).", "Together these used 7.5 vCPU-minutes."]}}